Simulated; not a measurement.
{"formula": "Sc4TiAl5", "space_group": "P4/mmm", "property": "magnetic ground state among collinear orders", "method": {"name": "r²SCAN", "program": "dft", "known_error": "On metals with no moment on V to Ni or in an f shell in our tests, it told rightly whether a magnet has a net moment or is an antiferromagnet in 4 of 7, gave moments to 7 of 18 that have no magnetic order, and made weak magnets' moments several times too large. Its competing phases and elements may have used any of our builds. Put on one zero, their energies agreed within 0.13 meV per atom in nine of ten, but about one magnetic run in fifty ended in another state."}, "notes": ["The moments are spins alone, and a site's is that within a sphere whose radius is about 0.4 of its atom's shortest bond.", "r²SCAN can give a metal moments that are too large, or that the real one lacks, and can choose the wrong order."], "caution": "Some of these results are doubtful; see the notes after them.", "values": {"magnetic_order": "antiferromagnetic", "kind_of_order_is_decided_in_this_method": false, "net_moment_μB_per_formula_unit": 0.0, "site_moments_μB": {"Ti": [0.75, -0.75]}, "list_of_orders": [{"order": "spins opposed in none of the Ti–Ti pairs at 3.37 Å and half at 16.35 Å", "energy_meV_per_magnetic_atom": -0.4}, {"order": "the ground state's order (spins opposed in none of the Ti–Ti pairs at 3.37 Å and all at 16.35 Å)", "energy_meV_per_magnetic_atom": -0.3}, {"order": "parallel spins", "energy_meV_per_magnetic_atom": 0}, {"order": "spins opposed in all of the Ti–Ti pairs at 3.37 Å and none at 16.35 Å", "energy_meV_per_magnetic_atom": 1.2}]}, "structure": {"cell": {"a": 3.368, "c": 16.353}, "sites": [["Sc", "2g", 0, 0, 0.1914], ["Sc", "2g", 0, 0, 0.3969], ["Ti", "1a", 0, 0, 0], ["Al", "1d", 0.5, 0.5, 0.5], ["Al", "2h", 0.5, 0.5, 0.0859], ["Al", "2h", 0.5, 0.5, 0.294]], "relaxed_in": "r²SCAN", "starting_structure": "a calculated one from the Alexandria database"}, "ground_state": {"method": "r²SCAN", "program": "dft", "energy_above_hull_meV_per_atom": 30}, "notes_on_the_results": {"notes": ["By their coarse meshes of k-points, the list's energies can be several meV off.", "The magnetic order is undecided, since the lowest states are too close to rank with confidence. One of them has a net moment of 0.8 μB per formula unit, and the values are for another. Spins are parallel out to 15.06 Å, and opposed in all of the Ti–Ti pairs at 16.35 Å and in all at 16.70 Å. The spins form alternating (001) layers, 16.4 Å apart.", "This is the lowest state found from ten collinear starts. The list's distances and energies, per Ti, are from rougher runs with fewer k-points, on the structure relaxed from parallel spins. With the full k-points, and relaxed only where that promised a gain, this state lies 0.8 meV per Ti below parallel spins. Relaxing this order promised next to no gain, so its structure is the one to which the parallel start relaxed. The order that is lowest in the list ends 0.5 meV per Ti above this one. The list leaves out further states, from +1.3 up."]}}